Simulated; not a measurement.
{"series": "Ions by the loss of X from Y(NH2)X2, in the gas", "what_changes": "the ligand X", "about": "These values are gathered from the members' own records, and the series may have further members that aren't given here. A pair of members is compared in the methods that have both. The methods disagree on it if two put it in opposite orders, each by more than any stated margin, and it's otherwise too close to tell if one is within that margin. Signs are counted likewise. A percentage is null where the mean size is within the margin. Agreement between methods doesn't show that they're right.", "quantities": [{"quantity": "the threshold at 0 K of dissociative attachment, with the electron on what is lost, in eV", "methods_and_checks": ["A threshold is the least energy that an electron has to bring for the parts at rest, with no barrier or resonance calculated, and a negative one means that the step gives out energy. Single points in PySCF, in a triple-zeta basis with diffuse functions (quadruple zeta for CCSD(T)), on ωB97X-D3(BJ) structures, with a shared spin–orbit shift and, unless the value is vertical, zero-point energy. A member may never have been made. Each ion has the lowest form that any start reached. Other isomers weren't searched for, and may lie lower. Thresholds of attachment aren't checked against measurements."], "members": [{"member": "e⁻ + YH2(NH2) → YH(NH2) + H⁻ (X = H)", "ωB97M-V": 2.39, "PBE0-D3(BJ)": 2.32, "r²SCAN-D4": 2.29, "B2GP-PLYP-D3(BJ)": 2.45, "CCSD(T)": 2.36}, {"member": "e⁻ + YEt2(NH2) → YEt(NH2) + C2H5⁻ (X = Et)", "note": "YEt2(NH2) has 2 further Y–C contacts at a bonding distance (2.71 Å) and 2 further Y–H contacts at a bonding distance (2.39 Å).", "ωB97M-V": 3.05, "PBE0-D3(BJ)": 2.98, "r²SCAN-D4": 2.98, "B2GP-PLYP-D3(BJ)": 3.01, "CCSD(T)": 2.99}, {"member": "e⁻ + YBr2(NH2) → YBr(NH2) + Br⁻ (X = Br)", "ωB97M-V": 1.52, "PBE0-D3(BJ)": 1.44, "r²SCAN-D4": 1.48, "B2GP-PLYP-D3(BJ)": 1.5, "CCSD(T)": 1.49}, {"member": "e⁻ + Y(NH2)(NMe2)2 → Y(NH2)(NMe2) + NMe2⁻ (X = NMe2, dimethylamido)", "ωB97M-V": 3.15, "PBE0-D3(BJ)": 3.02, "r²SCAN-D4": 2.93, "B2GP-PLYP-D3(BJ)": 3.14, "CCSD(T)": 3.13}, {"member": "e⁻ + Y(NH2)(NEtMe)2 → Y(NH2)(NEtMe) + NEtMe⁻ (X = NEtMe, ethylmethylamido)", "ωB97M-V": 3.03, "PBE0-D3(BJ)": 2.89, "r²SCAN-D4": 2.8, "B2GP-PLYP-D3(BJ)": 3.03}, {"member": "e⁻ + Y(NH2)(OEt)2 → Y(NH2)(OEt) + OEt⁻ (X = OEt, ethoxo)", "ωB97M-V": 3.28, "PBE0-D3(BJ)": 3.09, "r²SCAN-D4": 3.07, "B2GP-PLYP-D3(BJ)": 3.21, "CCSD(T)": 3.25}, {"member": "e⁻ + Y(NH2)(OiPr)2 → Y(NH2)(OiPr) + OiPr⁻ (X = OiPr, isopropoxo)", "ωB97M-V": 3.22, "PBE0-D3(BJ)": 3.04, "r²SCAN-D4": 3.0, "B2GP-PLYP-D3(BJ)": 3.16}], "agreement": {"margin": 0.05, "all methods": {"on_each_member's_sign": {"agree": 7, "disagree": 0}, "on_each_pair's_order": {"agree": 16, "disagree": 0, "too_close_to_tell": 5}}, "PBE0-D3(BJ) against ωB97M-V": {"on_each_member's_sign": {"agree": 7, "disagree": 0}, "on_each_pair's_order": {"agree": 17, "disagree": 0, "too_close_to_tell": 4}, "mean_difference": -0.123, "mean_absolute_difference_as_percent_of_the_mean_size": 4.4, "mean_absolute_difference_in_changes_between_members_as_percent_of_their_mean_size": 9.1}, "r²SCAN-D4 against ωB97M-V": {"on_each_member's_sign": {"agree": 7, "disagree": 0}, "on_each_pair's_order": {"agree": 18, "disagree": 0, "too_close_to_tell": 3}, "mean_difference": -0.156, "mean_absolute_difference_as_percent_of_the_mean_size": 5.5, "mean_absolute_difference_in_changes_between_members_as_percent_of_their_mean_size": 14.0}, "B2GP-PLYP-D3(BJ) against ωB97M-V": {"on_each_member's_sign": {"agree": 7, "disagree": 0}, "on_each_pair's_order": {"agree": 18, "disagree": 0, "too_close_to_tell": 3}, "mean_difference": -0.02, "mean_absolute_difference_as_percent_of_the_mean_size": 1.3, "mean_absolute_difference_in_changes_between_members_as_percent_of_their_mean_size": 7.6}, "CCSD(T) against ωB97M-V": {"on_each_member's_sign": {"agree": 5, "disagree": 0}, "on_each_pair's_order": {"agree": 10, "disagree": 0}, "mean_difference": -0.034, "mean_absolute_difference_as_percent_of_the_mean_size": 1.3, "mean_absolute_difference_in_changes_between_members_as_percent_of_their_mean_size": 1.9}}}, {"quantity": "the threshold at 0 K of dissociative ionisation, in eV", "methods_and_checks": ["A threshold is the least energy that an electron has to bring for the parts at rest, with no barrier or resonance calculated, and a negative one means that the step gives out energy. Single points in PySCF, in a triple-zeta basis with diffuse functions (quadruple zeta for CCSD(T)), on ωB97X-D3(BJ) structures, with a shared spin–orbit shift and, unless the value is vertical, zero-point energy. A member may never have been made. Each ion has the lowest form that any start reached. Other isomers weren't searched for, and may lie lower. The check that follows covers only the members that are marked as within it. On 16 measured thresholds of dissociative ionisation (of halomethanes, three hydrides and three carbonyls), ωB97M-V is off by a mean of 0.25 eV (2.1%), which passes the limit of 3% that was set beforehand, as do its trends."], "members": [{"member": "e⁻ + YH2(NH2) → YH(NH2)⁺ + H + 2 e⁻ (X = H)", "ωB97M-V": 8.86, "PBE0-D3(BJ)": 8.67, "r²SCAN-D4": 8.7, "B2GP-PLYP-D3(BJ)": 8.74, "CCSD(T)": 8.88}, {"member": "e⁻ + YEt2(NH2) → YEt(NH2)⁺ (rearranged) + C2H5 + 2 e⁻ (X = Et)", "note": "YEt2(NH2) has 2 further Y–C contacts at a bonding distance (2.71 Å) and 2 further Y–H contacts at a bonding distance (2.39 Å). YEt(NH2)⁺ has 1 new Y–C contact at a bonding distance (2.63 Å) and 1 new Y–H contact at a bonding distance (2.26 Å). So this value isn't comparable with an intact ion's.", "ωB97M-V": 7.98, "PBE0-D3(BJ)": 7.83, "r²SCAN-D4": 7.71, "B2GP-PLYP-D3(BJ)": 7.95, "CCSD(T)": 8.07}, {"member": "e⁻ + YBr2(NH2) → YBr(NH2)⁺ + Br + 2 e⁻ (X = Br)", "ωB97M-V": 10.7, "PBE0-D3(BJ)": 10.68, "r²SCAN-D4": 10.72, "B2GP-PLYP-D3(BJ)": 10.76, "CCSD(T)": 10.81}, {"member": "e⁻ + Y(NH2)(NMe2)2 → Y(NH2)(NMe2)⁺ + NMe2 + 2 e⁻ (X = NMe2, dimethylamido)", "ωB97M-V": 8.85, "PBE0-D3(BJ)": 8.71, "r²SCAN-D4": 8.58, "B2GP-PLYP-D3(BJ)": 8.92, "CCSD(T)": 9.0}, {"member": "e⁻ + Y(NH2)(NEtMe)2 → Y(NH2)(NEtMe)⁺ (rearranged) + NEtMe + 2 e⁻ (X = NEtMe, ethylmethylamido)", "note": "Y(NH2)(NEtMe)⁺ has 1 new Y–C contact at a bonding distance (2.78 Å). So this value isn't comparable with an intact ion's.", "ωB97M-V": 8.68, "PBE0-D3(BJ)": 8.53, "r²SCAN-D4": 8.43, "B2GP-PLYP-D3(BJ)": 8.75}, {"member": "e⁻ + Y(NH2)(OEt)2 → Y(NH2)(OEt)⁺ + OEt + 2 e⁻ (X = OEt, ethoxo)", "note": "OEt keeps 1 imaginary mode, of up to 64i cm⁻¹, which pushing the atoms that way didn't remove.", "ωB97M-V": 10.18, "PBE0-D3(BJ)": 9.96, "r²SCAN-D4": 9.91, "B2GP-PLYP-D3(BJ)": 10.25, "CCSD(T)": 10.38}, {"member": "e⁻ + Y(NH2)(OiPr)2 → Y(NH2)(OiPr)⁺ + OiPr + 2 e⁻ (X = OiPr, isopropoxo)", "ωB97M-V": 10.27, "PBE0-D3(BJ)": 10.04, "r²SCAN-D4": 9.99, "B2GP-PLYP-D3(BJ)": 10.33}], "agreement": {"margin": 0.05, "all methods": {"on_each_member's_sign": {"agree": 7, "disagree": 0}, "on_each_pair's_order": {"agree": 19, "disagree": 1, "too_close_to_tell": 1}}, "PBE0-D3(BJ) against ωB97M-V": {"on_each_member's_sign": {"agree": 7, "disagree": 0}, "on_each_pair's_order": {"agree": 20, "disagree": 0, "too_close_to_tell": 1}, "mean_difference": -0.157, "mean_absolute_difference_as_percent_of_the_mean_size": 1.7, "mean_absolute_difference_in_changes_between_members_as_percent_of_their_mean_size": 6.6}, "r²SCAN-D4 against ωB97M-V": {"on_each_member's_sign": {"agree": 7, "disagree": 0}, "on_each_pair's_order": {"agree": 20, "disagree": 0, "too_close_to_tell": 1}, "mean_difference": -0.211, "mean_absolute_difference_as_percent_of_the_mean_size": 2.3, "mean_absolute_difference_in_changes_between_members_as_percent_of_their_mean_size": 9.0}, "B2GP-PLYP-D3(BJ) against ωB97M-V": {"on_each_member's_sign": {"agree": 7, "disagree": 0}, "on_each_pair's_order": {"agree": 19, "disagree": 0, "too_close_to_tell": 2}, "mean_difference": 0.0257, "mean_absolute_difference_as_percent_of_the_mean_size": 0.7, "mean_absolute_difference_in_changes_between_members_as_percent_of_their_mean_size": 6.2}, "CCSD(T) against ωB97M-V": {"on_each_member's_sign": {"agree": 5, "disagree": 0}, "on_each_pair's_order": {"agree": 9, "disagree": 0, "too_close_to_tell": 1}, "mean_difference": 0.114, "mean_absolute_difference_as_percent_of_the_mean_size": 1.2, "mean_absolute_difference_in_changes_between_members_as_percent_of_their_mean_size": 6.2}}}, {"quantity": "the threshold at 0 K of dissociative attachment, with the electron on what remains, in eV", "methods_and_checks": ["A threshold is the least energy that an electron has to bring for the parts at rest, with no barrier or resonance calculated, and a negative one means that the step gives out energy. Single points in PySCF, in a triple-zeta basis with diffuse functions (quadruple zeta for CCSD(T)), on ωB97X-D3(BJ) structures, with a shared spin–orbit shift and, unless the value is vertical, zero-point energy. A member may never have been made. Each ion has the lowest form that any start reached. Other isomers weren't searched for, and may lie lower. Thresholds of attachment aren't checked against measurements."], "members": [{"member": "e⁻ + YH2(NH2) → YH(NH2)⁻ + H (X = H)", "ωB97M-V": 2.39, "PBE0-D3(BJ)": 2.21, "r²SCAN-D4": 2.35, "B2GP-PLYP-D3(BJ)": 2.2, "CCSD(T)": 2.1}, {"member": "e⁻ + YEt2(NH2) → YEt(NH2)⁻ + C2H5 (X = Et)", "note": "YEt2(NH2) has 2 further Y–C contacts at a bonding distance (2.71 Å) and 2 further Y–H contacts at a bonding distance (2.39 Å).", "ωB97M-V": 1.98, "PBE0-D3(BJ)": 1.86, "r²SCAN-D4": 1.89, "B2GP-PLYP-D3(BJ)": 1.85, "CCSD(T)": 1.74}, {"member": "e⁻ + YBr2(NH2) → YBr(NH2)⁻ + Br (X = Br)", "ωB97M-V": 3.58, "PBE0-D3(BJ)": 3.68, "r²SCAN-D4": 3.9, "B2GP-PLYP-D3(BJ)": 3.6, "CCSD(T)": 3.43}, {"member": "e⁻ + Y(NH2)(NMe2)2 → Y(NH2)(NMe2)⁻ + NMe2 (X = NMe2, dimethylamido)", "ωB97M-V": 2.86, "PBE0-D3(BJ)": 2.78, "r²SCAN-D4": 2.76, "B2GP-PLYP-D3(BJ)": 2.88, "CCSD(T)": 2.72}, {"member": "e⁻ + Y(NH2)(NEtMe)2 → Y(NH2)(NEtMe)⁻ + NEtMe (X = NEtMe, ethylmethylamido)", "ωB97M-V": 2.86, "PBE0-D3(BJ)": 2.76, "r²SCAN-D4": 2.75, "B2GP-PLYP-D3(BJ)": 2.91}, {"member": "e⁻ + Y(NH2)(OEt)2 → Y(NH2)(OEt)⁻ + OEt (X = OEt, ethoxo)", "note": "OEt keeps 1 imaginary mode, of up to 64i cm⁻¹, which pushing the atoms that way didn't remove.", "ωB97M-V": 4.05, "PBE0-D3(BJ)": 3.87, "r²SCAN-D4": 3.96, "B2GP-PLYP-D3(BJ)": 4.07, "CCSD(T)": 3.97}, {"member": "e⁻ + Y(NH2)(OiPr)2 → Y(NH2)(OiPr)⁻ + OiPr (X = OiPr, isopropoxo)", "ωB97M-V": 4.16, "PBE0-D3(BJ)": 3.98, "r²SCAN-D4": 4.06, "B2GP-PLYP-D3(BJ)": 4.18}], "agreement": {"margin": 0.05, "all methods": {"on_each_member's_sign": {"agree": 7, "disagree": 0}, "on_each_pair's_order": {"agree": 20, "disagree": 0, "too_close_to_tell": 1}}, "PBE0-D3(BJ) against ωB97M-V": {"on_each_member's_sign": {"agree": 7, "disagree": 0}, "on_each_pair's_order": {"agree": 20, "disagree": 0, "too_close_to_tell": 1}, "mean_difference": -0.106, "mean_absolute_difference_as_percent_of_the_mean_size": 4.3, "mean_absolute_difference_in_changes_between_members_as_percent_of_their_mean_size": 10.6}, "r²SCAN-D4 against ωB97M-V": {"on_each_member's_sign": {"agree": 7, "disagree": 0}, "on_each_pair's_order": {"agree": 20, "disagree": 0, "too_close_to_tell": 1}, "mean_difference": -0.03, "mean_absolute_difference_as_percent_of_the_mean_size": 3.9, "mean_absolute_difference_in_changes_between_members_as_percent_of_their_mean_size": 13.4}, "B2GP-PLYP-D3(BJ) against ωB97M-V": {"on_each_member's_sign": {"agree": 7, "disagree": 0}, "on_each_pair's_order": {"agree": 20, "disagree": 0, "too_close_to_tell": 1}, "mean_difference": -0.0271, "mean_absolute_difference_as_percent_of_the_mean_size": 2.1, "mean_absolute_difference_in_changes_between_members_as_percent_of_their_mean_size": 9.6}, "CCSD(T) against ωB97M-V": {"on_each_member's_sign": {"agree": 5, "disagree": 0}, "on_each_pair's_order": {"agree": 10, "disagree": 0}, "mean_difference": -0.18, "mean_absolute_difference_as_percent_of_the_mean_size": 6.1, "mean_absolute_difference_in_changes_between_members_as_percent_of_their_mean_size": 9.8}}}]}